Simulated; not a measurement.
{"stack_from_the_bottom_up": "Al3Sc(111) | 4 atomic planes of Ta(110) | Al3Sc(111)", "subject": "The electrical resistance and the adhesion of a thin crystalline layer between two conductors, as at the floor of a via in a chip's wiring.", "series": ["Conductors on both sides of 4 atomic planes of Ta(110) (what changes is the conductor, and with it the match of the lattices)", "Liners between two crystals of Al3Sc(111) (what changes is the liner, which is one sheet, a film of about 1 nm, or a few such films)"], "method": {"structure": "Plane-wave PAW r²SCAN in our DFT code, at 0 K, with a smooth cutoff centred on 450 eV and no spin–orbit coupling. The slab has 220 atoms and 116 Å², with vacuum beyond it and a dipole correction. Its crystals share one plane lattice, at which each bulk was relaxed along the normal. Each lead's outer planes keep that bulk's spacing, and the upper ones move as one block. The rest was relaxed with 8 k-points in the plane and 0.2 eV of Gaussian smearing, without spin.", "search": "The learned potentials PET-MAD-XS and PET-MAD proposed forms, in 495 relaxations and short anneals. Those varied each crystal's translation and twin, and the number of each lead's atoms at its face (by whole formula units), which come from or go to its bulk. 2 of 2 independent searches ended within 0.01 J/m² of PET-MAD's lowest. r²SCAN relaxed 3 forms, and the lowest that kept both leads' crystals whole is given. The faces, their terminations and orientation, and the repeat were chosen, and not searched. The interfaces were kept sharp, so mixing and reaction weren't tried.", "resistance": "Landauer transmission at zero bias between two semi-infinite perfect crystals, from plane-wave PAW DFT in our DFT code, in r²SCAN, PBEsol and LAK (the meta-GGA of Lebeda, Aschebrock and Kümmel), all on one structure. The junction's potential comes from a slab of 348 atoms, with about 15 Å or more of each crystal, k-points that span 38 Å or more, a Gaussian smearing of 0.1 eV and no search for lower electronic states. Each crystal's potential comes from a bulk run of its own. The plane waves fade out smoothly around 330 eV in r²SCAN, 300 eV in PBEsol and 570 eV in LAK. The conductance per area, G, is averaged over the electrons' energies at 300 K, with the atoms at rest, and is summed over 50 inequivalent k-points in r²SCAN, on a fixed mesh of 16×6. With G₁ and G₂ the perfect crystals' ballistic conductances, the specific resistance is 1/G − (1/G₁ + 1/G₂)/2, a formula that takes the arriving electrons' directions to be randomised. 1 fΩ m² is 10⁻¹⁵ Ω m².", "adhesion": "The work of adhesion parts two materials. A bare lead is left with a perfect, pure face, for which any atoms come from or go to its bulk, and a film stays on its other side. The stack has the same layers from both ends, so only its upper side was parted. Each half keeps the stack's plane lattice, and was shaken and relaxed by r²SCAN, with no search for reconstructions. The energies are single points with 16 k-points and 0.15 eV of smearing, extrapolated to none, each with a search for lower electronic states, which tries other magnetic orders in r²SCAN only. PBEsol and RPBE use r²SCAN's structures, scaled evenly to their own mean volume of the two leads."}, "checks_and_errors": {"resistance": "This method missed its lab check. On sharp joins of 27 pairs of elemental metals, the main method differed from the resistances measured in cold, mostly sputtered multilayers by a factor of 1.8 on average, with 16 too high, and several off by over threefold. A magnet counted by a quarter of the sum of its two spins' resistances. Without the 4 pairs that mix most in those samples the mean factor was 1.6. Where two pairs' measurements differ by over 75%, it ordered them rightly 83% of the time. Through a layer of h-BN it was many orders of magnitude under the one measurement, whose transferred sheet may not have been in clean contact. We found no usable measurement for a conducting liner, a residue or a compound's join. As a second code, SIESTA with TBtrans repeated 88 of our smaller junctions in PBEsol, on the same structures and by the same formula. Of those, 53 had a liner or residue, and 81 were drawn at random. It gave no result on 2 more. It hadn't finished 2 more. Our DFT code's whole resistance differed from SIESTA's by a median 1.9%, and by at most 17%.", "adhesion": "Works of adhesion missed our lab check, on 12 similar pairs, nearly all with Cu. Clean cells at 0 K differed from the measurements, most of which were made hot, by 99% of their size on average (10 too high).", "our_tests_of_these_stacks": "In 12 stacks, longer leads with refined k-points moved the resistance by under 4%, but by 9% through graphene. In eight, denser k-points moved the work by under 1%. Relaxing 4 Å more of each lead moved the work by up to 3%, and the resistance by up to 4% in six joins and by 5, 9 and 21% through three crystalline films. In 11 such stacks drawn at random, a search of twice the effort from another seed found a form over 0.01 J/m² lower once, by 0.08 J/m². The match matters more: Mo(001) | TiN(001) | Mo(001) had about three times the resistance and twice the adhesion with Mo[100] along TiN[110], atom for atom, as with their cube axes aligned, at 8:9 cells. ", "limits": "The film has no vacancies or grain boundaries, and its atoms are at rest, so it lacks a real film's own resistivity, and its resistance needn't rise with its thickness. A real liner is often amorphous, off its formula or oxidised. A small repeat has no widely spaced misfit dislocations, and fixes the crystals' orientation and strain."}, "layers_in_r²SCAN": {"lower Al3Sc": {"crystal": "L12", "surface_cells": 4, "principal_strains_in_the_plane_percent": [2.0, -1.9], "strain_along_the_normal_percent": 0.0}, "Ta": {"crystal": "bcc", "surface_cells": 15, "principal_strains_in_the_plane_percent": [4.0, -3.9], "height_from_its_lowest_atom_to_its_highest_A": 7.36, "mean_and_largest_distance_of_an_atom_from_its_crystal's_site_A": [0.13, 0.26], "least_angle_between_its_closest_rows_and_those_of_the_crystal_below_deg": 22}, "upper Al3Sc": {"crystal": "L12", "surface_cells": 4, "principal_strains_in_the_plane_percent": [2.0, -1.9], "strain_along_the_normal_percent": 0.0, "least_angle_between_its_closest_rows_and_those_of_the_crystal_below_deg": 22, "orientation": "the lower lead's"}, "atoms_added_to_the_lower_and_the_upper_lead's_perfect_face": [0, 0]}, "resistance": {"by_method": {"r²SCAN": {"specific_resistance_fOhm_m2": 2.48, "conductance_per_fOhm_m2": 0.2325, "perfect_crystal's_ballistic_conductance_per_fOhm_m2": 0.549, "percent_of_channels_reflected": 57.6, "change_in_the_resistance_on_every_other_k_point_percent": 3.2}, "PBEsol": {"specific_resistance_fOhm_m2": 2.41, "conductance_per_fOhm_m2": 0.2373, "perfect_crystal's_ballistic_conductance_per_fOhm_m2": 0.554, "percent_of_channels_reflected": 57.2, "change_in_the_resistance_on_every_other_k_point_percent": 0.4}, "LAK": {"specific_resistance_fOhm_m2": 2.64, "conductance_per_fOhm_m2": 0.2234, "perfect_crystal's_ballistic_conductance_per_fOhm_m2": 0.545, "percent_of_channels_reflected": 59.0, "program's_estimate_of_the_k_sum's_error_in_the_conductance_percent": 0.6}}, "range_across_methods_as_percent_of_their_mean": 9.3, "what_it_adds_to_a_via_of_10_by_10_nm_in_r²SCAN_ohm": 24.8}, "adhesion": {"Ta | upper Al3Sc": {"work_of_adhesion_J_m2": {"r²SCAN": 3.13, "PBEsol": 3.18, "RPBE": 2.64}, "work_functions_of_the_parted_faces_in_r²SCAN_eV": {"lower half": 4.81, "upper half": 4.3}}}, "other_low_forms": [{"upper_lead's_orientation": "turned by 180° about the normal from the given form's", "r²SCAN_energy_over_the_given_form_J_m2": 0.023, "r²SCAN_specific_resistance_fOhm_m2": 2.65}], "with_copper_for_comparison": {"Cu(111) | 4 atomic planes of Ta(110) | Cu(111)": {"specific_resistance_fOhm_m2": {"r²SCAN": 1.41, "PBEsol": 1.27, "LAK": 1.63}, "work_of_adhesion_J_m2": {"r²SCAN": 3.49, "PBEsol": 3.61, "RPBE": 2.76}}}, "bonds_and_charges_in_r²SCAN": {"lower Al3Sc | Ta": {"spacing_of_the_two_first_layers_A": 2.4, "their_ranges_of_heights_A": [0.8, 0.38], "pairs_of_the_two_materials": {"Al-Ta": {"shortest_A": 2.62, "within_3.19_A": {"per_nm2": 27.6, "mean_A": 2.89}}, "Sc-Ta": {"shortest_A": 2.73, "within_3.48_A": {"per_nm2": 8.6, "mean_A": 3.09}}}, "atoms_at_the_interface": {"lower Al3Sc": {"Al": {"atoms": 12}, "Sc": {"atoms": 4}}, "Ta": {"Ta": {"atoms": 15}}}}, "Ta | upper Al3Sc": {"spacing_of_the_two_first_layers_A": 2.4, "their_ranges_of_heights_A": [0.38, 0.8], "pairs_of_the_two_materials": {"Ta-Al": {"shortest_A": 2.62, "within_3.19_A": {"per_nm2": 27.6, "mean_A": 2.89}}, "Ta-Sc": {"shortest_A": 2.73, "within_3.48_A": {"per_nm2": 8.6, "mean_A": 3.09}}}, "atoms_at_the_interface": {"Ta": {"Ta": {"atoms": 15}}, "upper Al3Sc": {"Al": {"atoms": 12}, "Sc": {"atoms": 4}}}}, "the leads' deeper relaxed planes": {"lower Al3Sc": {"Al": {"atoms": 24}, "Sc": {"atoms": 8}}, "upper Al3Sc": {"Al": {"atoms": 24}, "Sc": {"atoms": 8}}}}, "structure": {"about": "The relaxed slab. Its first 32 atoms and its next 32 are perfect crystal, which the lower and the upper lead continue.", "cell_A": [[5.6797, 0.0, 0.0], [-0.3321, 20.3927, 0.0], [0.0, 0.0, 44.0]], "atoms_A": [["Al", 4.101, 9.339, 8.859], ["Al", 1.178, 14.437, 8.859], ["Al", 3.935, 19.535, 8.859], ["Al", 1.344, 4.241, 8.859], ["Al", 2.723, 6.79, 8.859], ["Al", 5.48, 11.888, 8.859], ["Al", 2.557, 16.986, 8.859], ["Al", 5.646, 1.692, 8.859], ["Al", 1.261, 9.339, 8.859], ["Al", 4.018, 14.437, 8.859], ["Al", 1.095, 19.535, 8.859], ["Al", 4.184, 4.241, 8.859], ["Sc", 5.563, 6.79, 8.859], ["Sc", 2.64, 11.888, 8.859], ["Sc", 5.397, 16.986, 8.859], ["Sc", 2.806, 1.692, 8.859], ["Al", 1.232, 11.037, 6.5], ["Al", 3.989, 16.135, 6.5], ["Al", 1.398, 0.84, 6.5], ["Al", 4.155, 5.938, 6.5], ["Al", 5.534, 8.488, 6.5], ["Al", 2.611, 13.586, 6.5], ["Al", 5.367, 18.684, 6.5], ["Al", 2.777, 3.389, 6.5], ["Al", 4.072, 11.037, 6.5], ["Al", 1.149, 16.135, 6.5], ["Al", 4.238, 0.84, 6.5], ["Al", 1.315, 5.938, 6.5], ["Sc", 2.694, 8.488, 6.5], ["Sc", 5.45, 13.586, 6.5], ["Sc", 2.528, 18.684, 6.5], ["Sc", 5.617, 3.389, 6.5], ["Sc", 4.843, 18.147, 35.113], ["Sc", 2.252, 2.852, 35.113], ["Sc", 5.009, 7.95, 35.113], ["Sc", 2.086, 13.048, 35.113], ["Al", 0.874, 0.303, 35.113], ["Al", 3.63, 5.401, 35.113], ["Al", 0.708, 10.499, 35.113], ["Al", 3.464, 15.597, 35.113], ["Al", 2.003, 18.147, 35.113], ["Al", 5.092, 2.852, 35.113], ["Al", 2.169, 7.95, 35.113], ["Al", 4.926, 13.048, 35.113], ["Al", 3.713, 0.303, 35.113], ["Al", 0.791, 5.401, 35.113], ["Al", 3.547, 10.499, 35.113], ["Al", 0.625, 15.597, 35.113], ["Sc", 2.032, 16.449, 37.472], ["Sc", 5.121, 1.155, 37.472], ["Sc", 2.198, 6.253, 37.472], ["Sc", 4.955, 11.351, 37.472], ["Al", 3.411, 18.998, 37.472], ["Al", 0.82, 3.704, 37.472], ["Al", 3.577, 8.802, 37.472], ["Al", 0.654, 13.9, 37.472], ["Al", 4.872, 16.449, 37.472], ["Al", 2.281, 1.155, 37.472], ["Al", 5.038, 6.253, 37.472], ["Al", 2.115, 11.351, 37.472], ["Al", 0.571, 18.998, 37.472], ["Al", 3.66, 3.704, 37.472], ["Al", 0.737, 8.802, 37.472], ["Al", 3.494, 13.9, 37.472], ["Al", 1.28, 4.217, 15.913], ["Al", 4.158, 9.303, 15.695], ["Al", 1.758, 14.697, 16.21], ["Al", 3.902, 19.49, 16.206], ["Al", 0.031, 1.881, 15.888], ["Al", 2.855, 6.916, 16.225], ["Al", -0.067, 11.463, 16.336], ["Al", 1.793, 17.425, 16.31], ["Al", 3.978, 4.437, 16.046], ["Al", 1.384, 9.232, 16.079], ["Al", 4.811, 13.908, 16.493], ["Al", 0.899, 19.87, 16.126], ["Sc", 2.939, 1.719, 15.874], ["Sc", 0.02, 6.777, 15.909], ["Sc", 2.716, 11.88, 16.016], ["Sc", 4.734, 16.716, 15.972], ["Al", 4.139, 5.964, 13.622], ["Al", 1.242, 11.002, 13.671], ["Al", 4.013, 16.125, 13.423], ["Al", 1.396, 0.863, 13.609], ["Al", 2.751, 3.418, 13.573], ["Al", -0.118, 8.461, 13.545], ["Al", 2.692, 13.621, 13.683], ["Al", 5.343, 18.663, 13.729], ["Al", 1.326, 5.932, 13.566], ["Al", 4.092, 11.058, 13.59], ["Al", 1.166, 16.16, 13.772], ["Al", 4.256, 0.859, 13.584], ["Sc", 5.576, 3.438, 13.556], ["Sc", 2.691, 8.464, 13.537], ["Sc", -0.127, 13.574, 13.733], ["Sc", 2.529, 18.722, 13.673], ["Al", 1.298, 7.642, 11.193], ["Al", 4.073, 12.746, 11.246], ["Al", 1.101, 17.821, 11.288], ["Al", 4.204, 2.538, 11.215], ["Al", -0.088, 5.108, 11.214], ["Al", 2.685, 10.217, 11.232], ["Al", 5.42, 15.272, 11.231], ["Al", 2.825, -0.016, 11.244], ["Al", 4.143, 7.643, 11.206], ["Al", 1.234, 12.731, 11.287], ["Al", 3.946, 17.837, 11.229], ["Al", 1.366, 2.541, 11.212], ["Sc", 2.752, 5.097, 11.238], ["Sc", -0.152, 10.196, 11.251], ["Sc", 2.557, 15.275, 11.244], ["Sc", 5.336, 20.369, 11.269], ["Ta", 2.467, 19.942, 18.48], ["Ta", -0.014, 18.489, 18.401], ["Ta", 3.154, 17.219, 18.592], ["Ta", 0.434, 15.805, 18.478], ["Ta", 3.394, 14.524, 18.611], ["Ta", 0.939, 13.109, 18.57], ["Ta", 4.028, 11.839, 18.681], ["Ta", 1.445, 10.485, 18.563], ["Ta", 4.441, 9.103, 18.353], ["Ta", 1.536, 7.754, 18.552], ["Ta", 4.617, 6.343, 18.512], ["Ta", 2.06, 5.081, 18.354], ["Ta", 5.21, 3.603, 18.304], ["Ta", 2.357, 2.331, 18.474], ["Ta", 5.43, 0.797, 18.328], ["Ta", 4.116, 19.255, 20.795], ["Ta", 1.518, 17.898, 20.81], ["Ta", 4.605, 16.537, 20.843], ["Ta", 1.961, 15.19, 20.879], ["Ta", 5.046, 13.822, 20.93], ["Ta", 2.407, 12.459, 20.96], ["Ta", 5.48, 11.12, 20.962], ["Ta", 2.852, 9.746, 20.865], ["Ta", 0.149, 8.419, 20.849], ["Ta", 3.19, 7.034, 20.823], ["Ta", 0.568, 5.69, 20.776], ["Ta", 3.602, 4.311, 20.694], ["Ta", 0.931, 2.949, 20.669], ["Ta", 3.987, 1.564, 20.686], ["Ta", 1.355, 0.215, 20.732], ["Ta", -0.047, 18.594, 23.13], ["Ta", 3.04, 17.233, 23.164], ["Ta", 0.442, 15.876, 23.178], ["Ta", 3.536, 14.523, 23.241], ["Ta", 0.904, 13.175, 23.287], ["Ta", 3.959, 11.789, 23.304], ["Ta", 1.288, 10.427, 23.279], ["Ta", 4.322, 9.049, 23.197], ["Ta", 1.7, 7.705, 23.151], ["Ta", 4.741, 6.319, 23.125], ["Ta", 2.038, 4.992, 23.108], ["Ta", 5.09, 3.619, 23.011], ["Ta", 2.484, 2.28, 23.014], ["Ta", 5.524, 0.917, 23.043], ["Ta", 2.598, 19.942, 23.094], ["Ta", 1.404, 17.912, 25.381], ["Ta", 4.572, 16.643, 25.571], ["Ta", 2.093, 15.188, 25.492], ["Ta", 5.14, 13.942, 25.646], ["Ta", 2.533, 12.407, 25.501], ["Ta", 5.36, 11.136, 25.669], ["Ta", 2.831, 9.657, 25.619], ["Ta", 0.273, 8.396, 25.462], ["Ta", 3.354, 6.985, 25.421], ["Ta", 0.447, 5.635, 25.62], ["Ta", 3.445, 4.254, 25.41], ["Ta", 0.862, 2.9, 25.292], ["Ta", 3.951, 1.63, 25.403], ["Ta", 1.497, 0.214, 25.362], ["Ta", 4.124, 19.326, 25.495], ["Al", 3.612, 10.524, 28.06], ["Al", 0.735, 5.437, 28.278], ["Al", 3.133, 0.043, 27.763], ["Al", 0.658, 15.644, 27.766], ["Al", 4.861, 12.859, 28.085], ["Al", 2.037, 7.824, 27.749], ["Al", 4.959, 3.277, 27.636], ["Al", 2.765, 17.708, 27.663], ["Al", 0.914, 10.304, 27.927], ["Al", 3.509, 5.508, 27.894], ["Al", 0.08, 0.832, 27.479], ["Al", 3.66, 15.264, 27.848], ["Sc", 1.953, 13.022, 28.1], ["Sc", 4.872, 7.963, 28.064], ["Sc", 2.175, 2.859, 27.957], ["Sc", -0.177, 18.416, 28.001], ["Al", 0.753, 8.777, 30.351], ["Al", 3.651, 3.738, 30.301], ["Al", 0.548, 19.008, 30.55], ["Al", 3.496, 13.877, 30.365], ["Al", 2.141, 11.323, 30.4], ["Al", 5.01, 6.279, 30.428], ["Al", 2.201, 1.12, 30.29], ["Al", 4.897, 16.47, 30.244], ["Al", 3.566, 8.808, 30.407], ["Al", 0.8, 3.683, 30.383], ["Al", 3.394, 18.973, 30.201], ["Al", 0.636, 13.881, 30.389], ["Sc", 4.996, 11.303, 30.417], ["Sc", 2.202, 6.276, 30.435], ["Sc", 5.02, 1.167, 30.24], ["Sc", 2.031, 16.411, 30.3], ["Al", 3.594, 7.099, 32.78], ["Al", 0.819, 1.994, 32.727], ["Al", 3.459, 17.312, 32.684], ["Al", 0.688, 12.203, 32.757], ["Al", 4.98, 9.632, 32.758], ["Al", 2.207, 4.523, 32.741], ["Al", 4.82, 19.861, 32.742], ["Al", 2.066, 14.757, 32.729], ["Al", 0.749, 7.097, 32.767], ["Al", 3.658, 2.009, 32.686], ["Al", 0.614, 17.296, 32.744], ["Al", 3.526, 12.2, 32.76], ["Sc", 2.14, 9.644, 32.735], ["Sc", 5.044, 4.545, 32.722], ["Sc", 2.003, 19.858, 32.728], ["Sc", 4.904, 14.764, 32.704]]}, "run_times": ["r²SCAN relaxation of a bulk crystal, in our DFT code (4 atoms): 8 s on 16 vCPUs (AMD EPYC).", "r²SCAN relaxation of a bulk crystal, in our DFT code (1 atoms): 5 s on 8 vCPUs (AMD EPYC).", "r²SCAN relaxation of the bulk crystals on their common plane lattice, in our DFT code (4 atoms): 95 s on 16 vCPUs (AMD EPYC).", "search for the stack's forms with the learned potentials PET-MAD-XS and PET-MAD, 2 runs (220 atoms): 1,099 to 1,202 s each on 16 vCPUs (AMD EPYC, Intel Xeon).", "r²SCAN relaxation of the stack, in our DFT code, 3 runs (220 atoms): 623 to 1,002 s each on 32 vCPUs (AMD EPYC, Intel Xeon).", "r²SCAN single point, in our DFT code, 3 runs (140 to 220 atoms): 93 to 110 s each on one H100.", "r²SCAN relaxation of one of the parted halves, in our DFT code (140 atoms): 23 s on one H100.", "PBEsol relaxation of a bulk crystal, in our DFT code (4 atoms): 8 s on 16 vCPUs (AMD EPYC).", "PBEsol single point, in our DFT code, 2 runs (140 to 220 atoms): 40 to 55 s each on one H100.", "RPBE relaxation of a bulk crystal, in our DFT code (4 atoms): 12 s on 16 vCPUs (AMD EPYC).", "RPBE single point, in our DFT code, 2 runs (140 to 220 atoms): 44 to 61 s each on one H100.", "r²SCAN relaxation of one of the parted halves, in our DFT code (80 atoms): 150 s on 16 vCPUs (Intel Xeon).", "r²SCAN single point, in our DFT code (80 atoms): 456 s on 16 vCPUs (AMD EPYC).", "PBEsol single point, in our DFT code (80 atoms): 666 s on 16 vCPUs (Intel Xeon).", "RPBE single point, in our DFT code (80 atoms): 336 s on 16 vCPUs (Intel Xeon).", "r²SCAN transmission in our DFT code, 2 runs (348 atoms): 138 to 139 s each on one H100.", "PBEsol transmission in our DFT code (348 atoms): 135 s on one H100.", "LAK transmission in our DFT code, 2 runs (348 atoms): 562 to 3,980 s each on one H100."]}